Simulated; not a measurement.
{"formula": "NaSrMg2F7", "space_group": "Imma", "property": "band gap", "method": {"name": "HSE06, without phonons or spin–orbit coupling, but for the values that name the coupling", "program": "dft"}, "notes": ["Coordinates of k are in the reciprocal axes of the conventional cell."], "structure": {"cell": {"a": 7.259, "b": 7.498, "c": 10.353}, "sites": [["Na", "4c", 0.25, 0.25, 0.25], ["Sr", "4a", 0, 0, 0], ["Mg", "4b", 0, 0, 0.5], ["Mg", "4d", 0.25, 0.25, 0.75], ["F", "4e", 0, 0.25, 0.135], ["F", "4e", 0, 0.25, 0.4316], ["F", "4e", 0, 0.25, 0.8286], ["F", "16j", 0.2021, 0.0556, 0.624]], "relaxed_in": "r²SCAN", "starting_structure": "a calculated one from the Materials Project"}, "values": {"band_gap_eV": 8.79, "gap_type": "indirect", "valence_top_at": "zone-boundary point k = (0, 0, 1)", "conduction_bottom_at": "Γ", "least_direct_gap_eV": 8.89, "least_direct_gap_at": "Γ", "band_gap_with_spin_orbit_eV": 8.79}, "ground_state": {"method": "r²SCAN", "program": "dft", "energy_above_hull_meV_per_atom": 17, "band_gap_eV": 7.41, "magnetic_order": "none"}, "notes_on_the_results": {"notes": ["Spin–orbit coupling doesn't change the gap in r²SCAN on this structure, and so is taken not to change HSE06's."], "on_the_method": {"known_error": "In our tests on 19 halides to which it gave over 6 eV, HSE06 was 2 eV narrower than the measured gap on average."}}, "run_times": {"this_property": ["HSE06 single point with band energies (22 atoms, 3×3×3 k-mesh, bands at 5 k-points): 26 s on 16 vCPUs (Intel Xeon).", "r²SCAN+SOC single point with band energies (22 atoms, 45 k-points, with a search for the band edges over many further k-points): 44 s on 16 vCPUs (Intel Xeon).", "Together these used 19 vCPU-minutes.", "Of these, the runs added for a study of the band edges with spin–orbit coupling (methods run: r²SCAN+SOC) used 12 vCPU-minutes.", "A calculation may also rest on runs that weren't added for it."]}}